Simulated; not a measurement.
{"formula": "SrGaSn", "space_group": "P6_3/mmc", "property": "surface energy and work function", "of": {"face": "(0 0 0 1)", "terminations": ["Sn, with Ga at 0.84 Å beneath it as cut", "Sr, with Sn at 2.20 Å beneath it as cut"]}, "method": {"name": "r²SCAN on a slab", "program": "dft", "known_error": "In our r²SCAN tests, work functions were 0.2 eV too low on average and up to 0.7 (37 faces of 16 crystals), and five elements' mean surface energies within 21% of measurement; compounds' are untested."}, "notes": ["The surface stress is rough: in our test on one face of a metal, it went from 0.8 to 1.9 N/m with the mesh and the thickness.", "The cut breaks 16.7 Sr–Sn (3.43 Å) bonds per nm², for the two new faces together.", "The slab's two sides differ, so its energy and stress are their means, and any pair of numbers is in the order of the terminations.", "The slab is bare and stoichiometric. A learned potential (PET-OMat) chose its cut and starting positions, from which r²SCAN relaxed it, with its middle held. A reconstruction may have been missed, and no other thickness was tried.", "The values leave out spin–orbit coupling."], "values": {"mean_surface_energy_J_per_m2": 0.95, "work_function_eV": [4.98, 3.08], "mean_tensile_surface_stress_averaged_over_directions_N_per_m": 0.8, "outer_atoms_move_out_from_slab_middle_A": [{"Sn": 0.21}, {"Sr": -0.01}]}, "structure": {"cell": {"a": 4.56, "c": 18.935}, "sites": [["Sr", "2a", 0, 0, 0], ["Sr", "2b", 0, 0, 0.25], ["Ga", "4f", "1/3", "2/3", 0.1607], ["Sn", "4f", "1/3", "2/3", 0.6164]], "relaxed_in": "r²SCAN", "starting_structure": "a measured one from the Crystallography Open Database", "slab": {"atoms": 12, "thickness_A": 18.9, "surface_cell": {"a": 4.56, "b": 4.56, "gamma": 120.0}}}, "ground_state": {"method": "r²SCAN", "program": "dft", "energy_above_hull_meV_per_atom": 0, "magnetic_order": "none"}, "notes_on_the_results": {"notes": ["Another cut of this face gives 0.8 J/m²."]}, "run_times": {"this_property": ["The learned potential PET-OMat, first guess at the structure, which DFT may not use (12 atoms): 7 s on 4 vCPUs (Intel Xeon).", "The learned potential PET-OMat, screening and relaxations of candidate slabs, 3 runs (at most 112 atoms): from 25 s (1 face) to 5.0 min (14 faces) on 16 vCPUs, summing to 6.1 min.", "r²SCAN relaxation in a fixed cell, 5 runs (cell with vacuum): from 17 s (12 atoms, 64 k-points, 6 steps) to 4.0 min (36 atoms, 16 k-points, 16 steps) on 16 vCPUs (AMD EPYC), summing to 8.2 min.", "r²SCAN single point, 8 runs: from 12 s (12 atoms, 576 k-points) to 92 s (48 atoms, 36 k-points, cell with vacuum) on 16 vCPUs (AMD EPYC), summing to 7.7 min.", "r²SCAN single point (12 atoms, 144 k-points, cell with vacuum): 39 s on 4 vCPUs (AMD EPYC).", "r²SCAN single point with band energies (24 atoms, 84 k-points, bands at 22 k-points, cell with vacuum): 73 s on 16 vCPUs (AMD EPYC).", "Together these used 6.3 vCPU-hours.", "These runs were for 5 cuts of its faces together."]}}